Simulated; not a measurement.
{"formula": "Y4SbPTe2", "space_group": "P2/m", "property": "Bader charges", "method": {"name": "r²SCAN+rVV10, with Bader's analysis of the density", "program": "our DFT code", "known_error": "In our tests on over 100 crystals, our DFT code's and VASP's mean charges of an element differed by 0.01 e in the median, and by about 0.3 e at most, in perchlorates, where our DFT code's match a calculation with all the electrons."}, "notes": ["Sites are numbered by element in the order of the structure's list, and are given only where an element's atoms differ by 0.05 e or more.", "A Bader charge is not an oxidation state: in a salt it's usually smaller, and in an alloy it also counts how the atoms share the space.", "Our own script averages the atoms' charges, and gives any maximum of the density on a bond between two like atoms of a non-metal or metalloid to those atoms.", "Electrons between the atoms, as in an electride, count as an atom's unless the density has a maximum there.", "The values leave out spin–orbit coupling."], "values": {"mean_charges_e": {"Y": 1.72, "Sb": -1.86, "P": -2.12, "Te": -1.45}, "charges_of_unlike_sites_e": {"Te1": -1.41, "Te2": -1.49}, "mean_basin_volumes_Å3": {"Y": 16.5, "Sb": 39.9, "P": 33.0, "Te": 40.8}}, "structure": {"cell": {"a": 7.38, "b": 4.233, "c": 7.464, "beta": 108.95}, "sites": [["Y", "2m", 0.2768, 0, 0.7824], ["Y", "2n", 0.26, 0.5, 0.2271], ["Sb", "1a", 0, 0, 0], ["P", "1e", 0.5, 0.5, 0], ["Te", "1f", 0, 0.5, 0.5], ["Te", "1g", 0.5, 0, 0.5]], "relaxed_in": "r²SCAN+rVV10", "starting_structure": "a calculated one from the Alexandria database"}, "ground_state": {"method": "r²SCAN+rVV10", "program": "our DFT code", "energy_above_hull_meV_per_atom": 29, "magnetic_order": "none"}, "run_times": {"this_property": ["Our DFT code, r²SCAN+rVV10 single point with Bader charges (8 atoms, 384 k-points): 11 s on 16 vCPUs (AMD EPYC)."]}}